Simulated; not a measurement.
{"step": "HCOOH* → HCOO* + H*", "covered_by": "Cl*, 6 in the cell, or 5.3 a nm²", "face": "Mo(110)", "about": "Part of a network of reactions for the thermal atomic layer deposition of Mo on itself. The slab was cut from the crystal at rev-vdW-DF2's lattice (a = 3.149 Å), and is 6.7 Å thick, with its lowest 50% of atoms held. In rev-vdW-DF2's tests of this slab with Cl, CO and an adatom, a finer k-mesh than the energies' moved an energy of adsorption by up to 0.03 eV (1.5%), a wider cell (where the site was the same) by 0.02 eV (0.8%), and more held layers by 0.02 eV (0.9%), where the percentages are of those energies' mean size. ", "method": "Plane-wave PAW DFT in our DFT code. rev-vdW-DF2 made the structures and vibrations, from starts that learned potentials proposed, and r²SCAN+rVV10, optB88-vdW and RPBE are single points on those structures. optB88-vdW is close kin to rev-vdW-DF2, so their agreement shows little. RPBE has no dispersion, so it binds large fragments too weakly, to the slab and to each other. A star marks what is adsorbed. Energies are electronic, with no zero-point energy unless they say so. PET-MAD ran with D3 dispersion. The slab is Mo64, with its lowest 32 atoms held, in a cell of 1.12 nm² by 25 Å, with a dipole correction. Its k-mesh is 2×2 shifted for structures and 3×3 for energies, which are extrapolated from a Gaussian smearing of 0.2 eV. Each energy had a search for lower electronic states. rev-vdW-DF2's also tested for a magnet, and the other methods have spin only where it found one. In a bond or a structure the slab's atoms are marked (s) and the layer's (l), and z is from the slab's highest atom under the layer alone. Atoms count as bonded within 1.22 times the sum of their covalent radii plus 0.1 Å, and hollows of different stacking aren't told apart. Wavenumbers are with the slab held still, so by the reduced mass the stretch of a bond to one of its atoms is too low, by up to about half where that atom is much the lighter. The layer is held still too, so the stretch of a heavy atom's bond to one of its light atoms can be several times too low. The layer's copies are spectators, and whatever the equation names is added to them. Every structure has that same count, which stay whole on the slab but are arranged anew, and its energy is taken against the layer alone, as its own search arranged it, which needn't be the lowest way. What is added can squeeze the spectators into the rest of a small cell, which can cost more than on a wide face at this coverage. Only a metal atom that is added, bare or in a complex, may bond to spectators, and not if one of its ligands is their like. Any other bond to one counts as another species, and so as another step. Whether such a layer would form, or last at a process's temperature, isn't tested here. Each reactant and product is at its lowest found, in a cell of its own with the whole layer.", "the_layer_alone_in_rev-vdW-DF2": {"copies_by_their_bonds": {"Cl to 3 Mo": 6}}, "search": "The learned potential PET-MAD began 18 scans and 40 guesses with the bonds half made, tried tops in 64 further arrangements of the spectators, and refined the lowest. DFT tried 3 of its lowest paths, and a lower one may exist. Moves between sites, of the spectators too, are taken to be faster than the step.", "known_errors": ["Against 15 barriers of small molecules on Ru, Rh, Ir and NiAl, derived from measurements (three are those of functionals that match molecular beams, one of them RPBE), the mean absolute error was 0.41 eV (46% of the mean size) in rev-vdW-DF2, 0.50 (55%) in r²SCAN+rVV10, 0.35 (39%) in optB88-vdW and 0.16 (18%) in RPBE. On average rev-vdW-DF2 put the 7 from the gas 0.56 eV (77%) too low, the 5 splittings on the surface 0.29 eV (31%) too low and the 3 recombinations 0.28 eV (22%) too high. In rev-vdW-DF2, 29 differences between them of over 0.2 eV (0.87 on average) were 58% off, and 86% had the right sign. So rev-vdW-DF2 missed our pass mark (0.2 eV and 25%, with differences under 50% off and 85% right in sign). RPBE met it. Trends between faces are barely tested. No measured case had a halogen, a precursor or a large ligand, or was on Mo or a silicide.", "That check is of clean faces. Among spectators only two values were checked, water's binding among O on Ru and CO's barrier to burning among O on Rh (with 0.44 of a layer, against the measured 0.5), and the mean absolute error was 0.18 eV (20% of the mean size) in rev-vdW-DF2, 0.33 (37%) in r²SCAN+rVV10, 0.18 (21%) in optB88-vdW and 0.27 (30%) in RPBE. These are too few for a pass.", "A lower arrangement may exist. A fragment that is no step's reactant has seldom had such a start.", "Of 161 random states and tops on covered faces, a search twice as long from another seed found one lower by over 0.1 eV for 29 (18%), by 1.12 eV at most, and only a higher one for 25. It found one for 1 of the 2 that had none.", "In 14 random cases with no spin in the narrower cells, VASP's r²SCAN+rVV10 gave the saddles' heights over their two ends within 0.008 eV of this program's on average (1.0% of their mean size), and 0.04 eV at worst."], "outcome": "The top is a saddle that was converged on DFT's forces, with a negative curvature along its mode. DFT relaxations from its two sides gave the structures before and after it. Those could stop at 0.05 eV/Å, so either may be a shelf and no true minimum.", "top_above_the_reactants_eV": {"covered": {"rev-vdW-DF2": 0.57, "r²SCAN+rVV10": 0.7, "optB88-vdW": 0.56, "RPBE": 0.29, "range": "0.41 eV, 77% of their mean size (0.14 eV without RPBE)"}, "clean": {"rev-vdW-DF2": 0.6, "r²SCAN+rVV10": 0.62, "optB88-vdW": 0.68, "RPBE": 0.6}}, "top_above_the_free_molecule_eV": {"covered": {"rev-vdW-DF2": -0.45, "r²SCAN+rVV10": -0.53, "optB88-vdW": -0.5, "RPBE": 0.38, "range": "0.91 eV, 196% of their mean size (0.08 eV without RPBE)", "signs": "differ, but only by RPBE's"}, "clean": {"rev-vdW-DF2": -1.09, "r²SCAN+rVV10": -1.32, "optB88-vdW": -1.04, "RPBE": -0.07}}, "top_above_the_products_eV": {"covered": {"rev-vdW-DF2": 1.84, "r²SCAN+rVV10": 2.07, "optB88-vdW": 1.85, "RPBE": 1.61, "range": "0.46 eV, 25% of their mean size (0.23 eV without RPBE)"}, "clean": {"rev-vdW-DF2": 1.74, "r²SCAN+rVV10": 1.86, "optB88-vdW": 1.79, "RPBE": 1.66}}, "reaction_energy_eV": {"covered": {"rev-vdW-DF2": -1.27, "r²SCAN+rVV10": -1.38, "optB88-vdW": -1.29, "RPBE": -1.32, "range": "0.11 eV, 8% of their mean size (0.11 eV without RPBE)", "signs": "agree"}, "clean": {"rev-vdW-DF2": -1.14, "r²SCAN+rVV10": -1.24, "optB88-vdW": -1.11, "RPBE": -1.06}}, "rise_of_the_top_from_the_clean_face_eV": {"rev-vdW-DF2": 0.63, "r²SCAN+rVV10": 0.79, "optB88-vdW": 0.54, "RPBE": 0.46, "range": "0.33 eV, 55% of their mean size (0.25 eV without RPBE)", "signs": "agree"}, "rates": {"about": "By transition-state theory, at kT/h over the highest in free energy of the top and the two sides, with no tunnelling, diffusion or count of equivalent paths. Where two fragments meet, a constant is per site, and is to be multiplied by both coverages. The adsorbate's atoms vibrate harmonically on a rigid slab, with imaginary modes and those under 50 cm⁻¹ raised to that, which understates the entropy of what is loosely bound. They leave out the layer's own vibrations and the entropy of its arrangements.", "°C": [200, 300, 400], "forward": {"rev-vdW-DF2_zero_point_change_to_the_top_eV": -0.17, "rev-vdW-DF2_prefactor_over_the_top_at_300_°C_per_s": "6.6e+13", "log10_rate_constant_per_s": {"rev-vdW-DF2": [9.5, 10.3, 10.9], "r²SCAN+rVV10": [8.1, 9.2, 10.0], "optB88-vdW": [9.6, 10.4, 11.0], "RPBE": [12.5, 12.8, 13.0], "range": [4.4, 3.6, 3.0], "range_without_RPBE": [1.5, 1.2, 1.0]}}, "backward": {"rev-vdW-DF2_zero_point_change_to_the_top_eV": -0.09, "rev-vdW-DF2_prefactor_over_the_top_at_300_°C_per_s": "3.7e+13", "log10_rate_constant_per_s": {"rev-vdW-DF2": [-5.1, -1.7, 0.6], "r²SCAN+rVV10": [-7.6, -3.8, -1.2], "optB88-vdW": [-5.2, -1.9, 0.5], "RPBE": [-2.7, 0.2, 2.3], "range": [4.9, 4.0, 3.5], "range_without_RPBE": [2.5, 2.1, 1.8]}}, "from_the_gas": {"about": "Of an ideal gas that is trapped at every collision, and then either leaves or takes this step, on 15 sites a nm². It assumes a free way to where the path begins, which may be a ready hole in the layer, so the real chance may be orders of magnitude lower.", "collisions_per_site_and_s_at_10_Pa": [12000.0, 11000.0, 10000.0], "log10_chance_per_collision_if_the_way_in_is_free": {"rev-vdW-DF2": [0.0, 0.0, -0.1], "r²SCAN+rVV10": [0.0, 0.0, 0.0], "optB88-vdW": [0.0, 0.0, -0.1], "RPBE": [-6.8, -6.2, -5.7], "range": [6.8, 6.2, 5.7], "range_without_RPBE": [0.0, 0.0, 0.1]}}}, "in_rev-vdW-DF2": {"apart": {"HCOOH*": "O to 2 Mo; C to 3 Mo; O to 1 Mo", "H*": "H to 3 Mo", "HCOO*": "O to 1 Mo (×2)"}, "along_the_path": {"before": {"eV_against_the_top_on_the_structures_mesh": -0.17, "parting_O4–H5_Å": 1.03, "bonded": "O to 1 Mo"}, "top": {"eV_against_the_top_on_the_structures_mesh": 0.0, "parting_O4–H5_Å": 1.3, "bonded": "O to 1 Mo"}, "after": {"eV_against_the_top_on_the_structures_mesh": -1.32, "parting_O4–H5_Å": 2.39, "bonded": "O to 1 Mo (×2); H to 3 Mo"}}, "at_the_top": {"bonds_to_the_slab_Å": {"O1–Mo(s)": [2.12]}, "own_bonds_Å": {"O1–C2": 1.26, "C2–H3": 1.11, "C2–O4": 1.27}, "bader_charge_e": -0.5, "bader_charges_e": {"O1": -1.18, "C2": 1.57, "H3": 0.08, "O4": -1.08, "H5": 0.1}, "work_function_eV": {"the_layer_alone": 4.61, "with_it": 4.38}, "wavenumbers_cm-1": "1193i 87 96 123 227 278 309 666 809 906 963 1297 1334 1544 2947", "to_the_nearest_spectators_Å": ["O1–Cl(l) 3.12", "O4–Cl(l) 3.33", "O4–Cl(l) 3.34"], "structure_Å": "O1 0.00 0.00 2.13; C2 0.76 -0.53 2.99; H3 0.49 -0.38 4.06; O4 1.80 -1.23 2.76; H5 2.01 -1.35 1.48; Mo(s) 0.07 0.03 0.01; Cl(l) -2.46 1.90 1.83; Cl(l) 0.68 -4.23 1.84; Cl(l) 4.23 0.88 1.86"}}, "doubts": ["The barrier to getting through the layer from the gas has no estimate here, and may be what limits this step."], "run_times": ["a search for a fragment's layers with the learned potential PET-MAD (80 atoms): 1,005 s on 16 vCPUs (AMD EPYC).", "anneals by molecular dynamics, and relaxations with a learned potential, and not DFT (70 atoms): 75 s on one shared H100.", "relaxations with a learned potential, and not DFT (70 atoms): 1 s on one shared H100.", "rev-vdW-DF2 relaxation of a slab in our DFT code, 5 runs (70 atoms): 36 to 95 s each on 16 vCPUs (AMD EPYC).", "rev-vdW-DF2 single point on a slab in our DFT code, with a search for lower electronic states, 4 runs (70 to 75 atoms): 19 to 1,008 s each on 16 vCPUs (AMD EPYC, Intel Xeon).", "a search for a fragment's poses with the learned potential PET-MAD (69 atoms): 295 s on 16 vCPUs (AMD EPYC).", "a search for a step's saddles with the learned potential PET-MAD, 2 runs (69 to 75 atoms): 692 to 959 s each on 16 vCPUs (AMD EPYC).", "a search for a fragment's poses among spectators with the learned potential PET-MAD (75 atoms): 285 s on 16 vCPUs (Intel Xeon).", "rev-vdW-DF2 search for a saddle and its ends in our DFT code, with the learned potential PET-MAD choosing the steps (75 atoms): 1,029 s on 16 vCPUs (AMD EPYC).", "r²SCAN+rVV10 single point on a slab in our DFT code, with a search for lower electronic states, 2 runs (70 to 75 atoms): 121 to 194 s each on 16 vCPUs (AMD EPYC).", "optB88-vdW single point on a slab in our DFT code, with a search for lower electronic states, 2 runs (70 to 75 atoms): 42 to 54 s each on 16 vCPUs (AMD EPYC).", "RPBE single point on a slab in our DFT code, with a search for lower electronic states, 2 runs (70 to 75 atoms): 31 to 111 s each on 16 vCPUs (AMD EPYC, Intel Xeon).", "rev-vdW-DF2 force constants of an adsorbate by finite differences in our DFT code (75 atoms): 1,677 s on 16 vCPUs (Intel Xeon)."]}